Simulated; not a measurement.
{"series": "The ions of MnX2, in the gas", "what_changes": "the ligand X", "about": "These values are gathered from the members' own records, and the series may have further members that aren't given here. A pair of members is compared in the methods that have both. The methods disagree on it if two put it in opposite orders, each by more than any stated margin, and it's otherwise too close to tell if one is within that margin. Signs are counted likewise. A percentage is null where the mean size is within the margin. Agreement between methods doesn't show that they're right.", "quantities": [{"quantity": "the vertical ionisation energy, in eV", "methods_and_checks": ["Single points in PySCF, in a triple-zeta basis with diffuse functions (quadruple zeta for CCSD(T)), on ωB97X-D3(BJ) structures, with a shared spin–orbit shift and, unless the value is vertical, zero-point energy. A member may never have been made. The check that follows covers only the members that are marked as within it. On 24 measured vertical ionisation energies of transition metals' compounds (d⁰ and d¹⁰ halides and oxides, metallocenes and two carbonyls), ωB97M-V is off by a mean of 0.22 eV (2.3%), which passes the limit of 5% that was set beforehand, as do its trends."], "members": [{"member": "MnCp2 (X = Cp)", "note": "It's within the check. ωB97M-V's vertical ionisation energy is 0.64 eV (9%) below the measured value that our check had for this molecule. Either may be at fault. The methods disagree on the spin of MnCp2: the sextet is lower in PBE0-D3(BJ) and B2GP-PLYP-D3(BJ), by up to 0.29 eV. The relaxed MnCp2 is taken as the doublet in every method. Its own record has more doubts.", "ωB97M-V": 6.27, "PBE0-D3(BJ)": 5.9, "r²SCAN-D4": 5.8, "B2GP-PLYP-D3(BJ)": 5.78}, {"member": "Mn(EtCp)2 (X = EtCp, ethylcyclopentadienyl)", "note": "It's within the check. The methods disagree on the spin of Mn(EtCp)2: the sextet is lower in PBE0-D3(BJ) and B2GP-PLYP-D3(BJ), by up to 0.19 eV. The relaxed Mn(EtCp)2 is taken as the doublet in every method. ωB97M-V lies 0.38 eV outside the other functionals' range for this value, so the main value is unsure. In smaller compounds of transition metals where it did so, CCSD(T) usually lay towards the others.", "ωB97M-V": 6.01, "PBE0-D3(BJ)": 5.63, "r²SCAN-D4": 5.54, "B2GP-PLYP-D3(BJ)": 5.51}, {"member": "Mn(allyl)2 (X = allyl, allyl)", "note": "The sextet of Mn(allyl)2 lies too close to its quartet to be sure of its spin. In the reference determinant of B2GP-PLYP-D3(BJ), Mn(allyl)2 is a mixture of spins (⟨S²⟩ is 4.20, against 3.75 for a pure quartet), which makes B2GP-PLYP-D3(BJ) less sure.", "ωB97M-V": 6.34, "PBE0-D3(BJ)": 6.25, "r²SCAN-D4": 6.37, "B2GP-PLYP-D3(BJ)": 6.51, "CCSD(T)": 6.37}, {"member": "MnH2 (X = H)", "ωB97M-V": 9.83, "PBE0-D3(BJ)": 9.59, "r²SCAN-D4": 9.49, "B2GP-PLYP-D3(BJ)": 9.69, "CCSD(T)": 9.76}, {"member": "MnMe2 (X = Me)", "note": "It's within the check. In ωB97M-V, MnMe2⁺ at the neutral's structure is a mixture of spins (⟨S²⟩ is 7.06, against 6.00 for a pure quintet), and no energy is corrected for that.", "ωB97M-V": 8.84, "PBE0-D3(BJ)": 8.46, "r²SCAN-D4": 8.31, "B2GP-PLYP-D3(BJ)": 8.61, "CCSD(T)": 8.82}, {"member": "MnF2 (X = F)", "ωB97M-V": 11.6, "PBE0-D3(BJ)": 11.6, "r²SCAN-D4": 11.27, "B2GP-PLYP-D3(BJ)": 11.81, "CCSD(T)": 11.9}, {"member": "MnCl2 (X = Cl)", "note": "In ωB97M-V, MnCl2⁺ at the neutral's structure is a mixture of spins (⟨S²⟩ is 6.62, against 6.00 for a pure quintet), and no energy is corrected for that.", "ωB97M-V": 11.05, "PBE0-D3(BJ)": 10.66, "r²SCAN-D4": 10.37, "B2GP-PLYP-D3(BJ)": 11.0, "CCSD(T)": 11.13}, {"member": "MnBr2 (X = Br)", "note": "In ωB97M-V, MnBr2⁺ at the neutral's structure is a mixture of spins (⟨S²⟩ is 6.74, against 6.00 for a pure quintet), and no energy is corrected for that.", "ωB97M-V": 10.36, "PBE0-D3(BJ)": 9.94, "r²SCAN-D4": 9.71, "B2GP-PLYP-D3(BJ)": 10.24, "CCSD(T)": 10.39}, {"member": "MnI2 (X = I)", "note": "The spin–orbit shift, which is only rough for a transition metal's ions, is 0.33 eV for this value. In ωB97M-V, MnI2⁺ at the neutral's structure is a mixture of spins (⟨S²⟩ is 6.85, against 6.00 for a pure quintet), and no energy is corrected for that.", "ωB97M-V": 9.46, "PBE0-D3(BJ)": 9.05, "r²SCAN-D4": 8.86, "B2GP-PLYP-D3(BJ)": 9.28, "CCSD(T)": 9.4}, {"member": "Mn(OH)2 (X = OH, hydroxo)", "note": "In the reference determinant of CCSD(T), Mn(OH)2⁺ at the neutral's structure is a mixture of spins (⟨S²⟩ is 6.61, against 6.00 for a pure quintet), which makes CCSD(T) and B2GP-PLYP-D3(BJ) less sure.", "ωB97M-V": 9.95, "PBE0-D3(BJ)": 9.7, "r²SCAN-D4": 9.35, "B2GP-PLYP-D3(BJ)": 10.08, "CCSD(T)": 10.12}, {"member": "Mn(O2CH)2 (X = O2CH, formato)", "note": "In the reference determinant of CCSD(T), Mn(O2CH)2⁺ at the neutral's structure is a mixture of spins (⟨S²⟩ is 6.62, against 6.00 for a pure quintet), which makes CCSD(T) and B2GP-PLYP-D3(BJ) less sure.", "ωB97M-V": 10.47, "PBE0-D3(BJ)": 10.14, "r²SCAN-D4": 9.61, "B2GP-PLYP-D3(BJ)": 10.68, "CCSD(T)": 10.68}, {"member": "Mn(OAc)2 (X = OAc, acetato)", "note": "In the reference determinant of B2GP-PLYP-D3(BJ), Mn(OAc)2⁺ at the neutral's structure is a mixture of spins (⟨S²⟩ is 6.77, against 6.00 for a pure quintet), which makes B2GP-PLYP-D3(BJ) less sure.", "ωB97M-V": 9.73, "PBE0-D3(BJ)": 9.38, "r²SCAN-D4": 8.83, "B2GP-PLYP-D3(BJ)": 9.93}, {"member": "Mn(iPr-amd)2 (X = iPr-amd, N,N'-diisopropylacetamidinato)", "note": "In ωB97M-V, Mn(iPr-amd)2⁺ at the neutral's structure is a mixture of spins (⟨S²⟩ is 6.96, against 6.00 for a pure quintet), and no energy is corrected for that.", "ωB97M-V": 6.88, "PBE0-D3(BJ)": 6.55, "r²SCAN-D4": 6.26, "B2GP-PLYP-D3(BJ)": 6.98}], "agreement": {"margin": 0.05, "all methods": {"on_each_member's_sign": {"agree": 13, "disagree": 0}, "on_each_pair's_order": {"agree": 73, "disagree": 4, "too_close_to_tell": 1}}, "PBE0-D3(BJ) against ωB97M-V": {"on_each_member's_sign": {"agree": 13, "disagree": 0}, "on_each_pair's_order": {"agree": 78, "disagree": 0}, "mean_difference": -0.303, "mean_absolute_difference_as_percent_of_the_mean_size": 3.4, "mean_absolute_difference_in_changes_between_members_as_percent_of_their_mean_size": 6.0}, "r²SCAN-D4 against ωB97M-V": {"on_each_member's_sign": {"agree": 13, "disagree": 0}, "on_each_pair's_order": {"agree": 74, "disagree": 3, "too_close_to_tell": 1}, "mean_difference": -0.54, "mean_absolute_difference_as_percent_of_the_mean_size": 6.1, "mean_absolute_difference_in_changes_between_members_as_percent_of_their_mean_size": 12.1}, "B2GP-PLYP-D3(BJ) against ωB97M-V": {"on_each_member's_sign": {"agree": 13, "disagree": 0}, "on_each_pair's_order": {"agree": 77, "disagree": 1}, "mean_difference": -0.0531, "mean_absolute_difference_as_percent_of_the_mean_size": 2.3, "mean_absolute_difference_in_changes_between_members_as_percent_of_their_mean_size": 13.0}, "CCSD(T) against ωB97M-V": {"on_each_member's_sign": {"agree": 9, "disagree": 0}, "on_each_pair's_order": {"agree": 36, "disagree": 0}, "mean_difference": 0.0744, "mean_absolute_difference_as_percent_of_the_mean_size": 1.1, "mean_absolute_difference_in_changes_between_members_as_percent_of_their_mean_size": 9.0}}}, {"quantity": "the adiabatic ionisation energy, in eV", "methods_and_checks": ["Single points in PySCF, in a triple-zeta basis with diffuse functions (quadruple zeta for CCSD(T)), on ωB97X-D3(BJ) structures, with a shared spin–orbit shift and, unless the value is vertical, zero-point energy. A member may never have been made. Each ion has the lowest form that any start reached. Other isomers weren't searched for, and may lie lower. The check that follows covers only the members that are marked as within it. On 23 measured adiabatic ionisation energies of transition metals' compounds (small oxides, carbonyls, Cp compounds and three monofluorides), ωB97M-V is off by a mean of 0.22 eV (2.9%), which passes the limit of 5% that was set beforehand, as do its trends."], "members": [{"member": "MnCp2 (X = Cp)", "note": "It's within the check. The methods disagree on the spin of MnCp2: the sextet is lower in PBE0-D3(BJ) and B2GP-PLYP-D3(BJ), by up to 0.29 eV. The relaxed MnCp2 is taken as the doublet in every method.", "ωB97M-V": 6.28, "PBE0-D3(BJ)": 5.92, "r²SCAN-D4": 5.81, "B2GP-PLYP-D3(BJ)": 5.79, "CCSD(T)": 6.1}, {"member": "Mn(EtCp)2 (X = EtCp, ethylcyclopentadienyl)", "note": "It's within the check. The methods disagree on the spin of Mn(EtCp)2: the sextet is lower in PBE0-D3(BJ) and B2GP-PLYP-D3(BJ), by up to 0.19 eV. The relaxed Mn(EtCp)2 is taken as the doublet in every method. ωB97M-V lies 0.38 eV outside the other functionals' range for this value, so the main value is unsure. In smaller compounds of transition metals where it did so, CCSD(T) usually lay towards the others.", "ωB97M-V": 6.01, "PBE0-D3(BJ)": 5.63, "r²SCAN-D4": 5.53, "B2GP-PLYP-D3(BJ)": 5.51}, {"member": "Mn(allyl)2 (X = allyl, allyl)", "note": "Mn(allyl)2⁺ has 1 stretched or broken Mn–C bond (3.10 Å) and 1 new C–C contact at a bonding distance (1.54 Å). So this value isn't comparable with an intact ion's. The sextet of Mn(allyl)2 lies too close to its quartet to be sure of its spin. In the reference determinant of B2GP-PLYP-D3(BJ), Mn(allyl)2 is a mixture of spins (⟨S²⟩ is 4.20, against 3.75 for a pure quartet), which makes B2GP-PLYP-D3(BJ) less sure. Its own record has more doubts.", "ωB97M-V": 5.96, "PBE0-D3(BJ)": 5.86, "r²SCAN-D4": 6.28, "B2GP-PLYP-D3(BJ)": 6.16, "CCSD(T)": 6.18}, {"member": "MnH2 (X = H)", "note": "MnH2⁺ has 1 new H–H contact at a bonding distance (0.82 Å). So this value isn't comparable with an intact ion's. ωB97M-V is 0.40 eV from CCSD(T) for this value, so the main value is unsure.", "ωB97M-V": 8.24, "PBE0-D3(BJ)": 8.31, "r²SCAN-D4": 8.4, "B2GP-PLYP-D3(BJ)": 8.26, "CCSD(T)": 8.64}, {"member": "MnMe2 (X = Me)", "note": "In the reference determinant of B2GP-PLYP-D3(BJ), MnMe2⁺ is a mixture of spins (⟨S²⟩ is 6.64, against 6.00 for a pure quintet), which makes B2GP-PLYP-D3(BJ) less sure.", "ωB97M-V": 7.77, "PBE0-D3(BJ)": 7.58, "r²SCAN-D4": 7.3, "B2GP-PLYP-D3(BJ)": 7.88, "CCSD(T)": 7.81}, {"member": "MnF2 (X = F)", "ωB97M-V": 11.13, "PBE0-D3(BJ)": 11.07, "r²SCAN-D4": 10.67, "B2GP-PLYP-D3(BJ)": 11.32, "CCSD(T)": 11.34}, {"member": "MnCl2 (X = Cl)", "note": "In the reference determinant of CCSD(T), MnCl2⁺ is a mixture of spins (⟨S²⟩ is 6.48, against 6.00 for a pure quintet), which makes CCSD(T) and B2GP-PLYP-D3(BJ) less sure.", "ωB97M-V": 10.76, "PBE0-D3(BJ)": 10.6, "r²SCAN-D4": 10.23, "B2GP-PLYP-D3(BJ)": 10.96, "CCSD(T)": 10.87}, {"member": "MnBr2 (X = Br)", "note": "In r²SCAN-D4 the adiabatic ionisation energy is above the vertical one, by up to 0.21 eV in electronic energy, which a method's own lowest structures and states couldn't give. These are single points on ωB97X-D3(BJ)'s, so at least one of the two values is poor there. In ωB97M-V, MnBr2⁺ is a mixture of spins (⟨S²⟩ is 6.80, against 6.00 for a pure quintet), and no energy is corrected for that.", "ωB97M-V": 10.28, "PBE0-D3(BJ)": 10.14, "r²SCAN-D4": 10.06, "B2GP-PLYP-D3(BJ)": 10.32, "CCSD(T)": 10.42}, {"member": "MnI2 (X = I)", "note": "The spin–orbit shift, which is only rough for a transition metal's ions, is 0.33 eV for this value. The septet of MnI2⁺ lies too close to its quintet to be sure of its spin. Its own record has more doubts.", "ωB97M-V": 9.36, "PBE0-D3(BJ)": 9.12, "r²SCAN-D4": 8.95, "B2GP-PLYP-D3(BJ)": 9.33, "CCSD(T)": 9.37}, {"member": "Mn(OH)2 (X = OH, hydroxo)", "ωB97M-V": 9.26, "PBE0-D3(BJ)": 9.16, "r²SCAN-D4": 8.8, "B2GP-PLYP-D3(BJ)": 9.44, "CCSD(T)": 9.41}, {"member": "Mn(O2CH)2 (X = O2CH, formato)", "ωB97M-V": 8.92, "PBE0-D3(BJ)": 8.72, "r²SCAN-D4": 8.27, "B2GP-PLYP-D3(BJ)": 9.05, "CCSD(T)": 8.95}, {"member": "Mn(OAc)2 (X = OAc, acetato)", "ωB97M-V": 8.12, "PBE0-D3(BJ)": 7.88, "r²SCAN-D4": 7.41, "B2GP-PLYP-D3(BJ)": 8.24}, {"member": "Mn(iPr-amd)2 (X = iPr-amd, N,N'-diisopropylacetamidinato)", "ωB97M-V": 6.14, "PBE0-D3(BJ)": 5.92, "r²SCAN-D4": 5.63, "B2GP-PLYP-D3(BJ)": 6.14}], "agreement": {"margin": 0.05, "all methods": {"on_each_member's_sign": {"agree": 13, "disagree": 0}, "on_each_pair's_order": {"agree": 71, "disagree": 5, "too_close_to_tell": 2}}, "PBE0-D3(BJ) against ωB97M-V": {"on_each_member's_sign": {"agree": 13, "disagree": 0}, "on_each_pair's_order": {"agree": 75, "disagree": 0, "too_close_to_tell": 3}, "mean_difference": -0.178, "mean_absolute_difference_as_percent_of_the_mean_size": 2.3, "mean_absolute_difference_in_changes_between_members_as_percent_of_their_mean_size": 6.4}, "r²SCAN-D4 against ωB97M-V": {"on_each_member's_sign": {"agree": 13, "disagree": 0}, "on_each_pair's_order": {"agree": 74, "disagree": 3, "too_close_to_tell": 1}, "mean_difference": -0.376, "mean_absolute_difference_as_percent_of_the_mean_size": 5.4, "mean_absolute_difference_in_changes_between_members_as_percent_of_their_mean_size": 14.0}, "B2GP-PLYP-D3(BJ) against ωB97M-V": {"on_each_member's_sign": {"agree": 13, "disagree": 0}, "on_each_pair's_order": {"agree": 72, "disagree": 3, "too_close_to_tell": 3}, "mean_difference": 0.0131, "mean_absolute_difference_as_percent_of_the_mean_size": 2.0, "mean_absolute_difference_in_changes_between_members_as_percent_of_their_mean_size": 11.1}, "CCSD(T) against ωB97M-V": {"on_each_member's_sign": {"agree": 10, "disagree": 0}, "on_each_pair's_order": {"agree": 43, "disagree": 1, "too_close_to_tell": 1}, "mean_difference": 0.113, "mean_absolute_difference_as_percent_of_the_mean_size": 1.7, "mean_absolute_difference_in_changes_between_members_as_percent_of_their_mean_size": 8.4}}}, {"quantity": "the adiabatic electron affinity, in eV", "methods_and_checks": ["Single points in PySCF, in a triple-zeta basis with diffuse functions (quadruple zeta for CCSD(T)), on ωB97X-D3(BJ) structures, with a shared spin–orbit shift and, unless the value is vertical, zero-point energy. A member may never have been made. Each ion has the lowest form that any start reached. Other isomers weren't searched for, and may lie lower. The check that follows covers only the members that are marked as within it. On 36 measured adiabatic electron affinities of transition metals' compounds (mostly oxides and carbonyls, with only two halides), ωB97M-V is off by a mean of 0.20 eV (9.8%), which passes the limit of 12% that was set beforehand, as do its trends."], "members": [{"member": "MnCp2 (X = Cp)", "note": "The methods disagree on the spin of MnCp2: the sextet is lower in PBE0-D3(BJ) and B2GP-PLYP-D3(BJ), by up to 0.29 eV. The relaxed MnCp2 is taken as the doublet in every method. ωB97M-V is 0.59 eV from CCSD(T) for this value, so the main value is unsure. Its own record has more doubts.", "ωB97M-V": 0.33, "PBE0-D3(BJ)": 0.42, "r²SCAN-D4": 0.72, "B2GP-PLYP-D3(BJ)": 1.32, "CCSD(T)": 0.92}, {"member": "Mn(EtCp)2 (X = EtCp, ethylcyclopentadienyl)", "note": "The methods disagree on the spin of Mn(EtCp)2: the sextet is lower in PBE0-D3(BJ) and B2GP-PLYP-D3(BJ), by up to 0.19 eV. The relaxed Mn(EtCp)2 is taken as the doublet in every method. The double hybrid lies 0.62 eV outside the other functionals' range for this value. Either side may be wrong, as where one determinant describes a species badly.", "ωB97M-V": 0.36, "PBE0-D3(BJ)": 0.44, "r²SCAN-D4": 0.75, "B2GP-PLYP-D3(BJ)": 1.36}, {"member": "Mn(allyl)2 (X = allyl, allyl)", "note": "The methods disagree on the spin of Mn(allyl)2⁻: the triplet is lower in r²SCAN-D4, by up to 0.24 eV. The relaxed Mn(allyl)2⁻ is taken as the quintet in every method. The sextet of Mn(allyl)2 lies too close to its quartet to be sure of its spin. Its own record has more doubts.", "ωB97M-V": 0.64, "PBE0-D3(BJ)": 0.56, "r²SCAN-D4": 0.46, "B2GP-PLYP-D3(BJ)": 0.36, "CCSD(T)": 0.56}, {"member": "MnH2 (X = H)", "note": "It's within the check. In the reference determinant of CCSD(T), MnH2⁻ is a mixture of spins (⟨S²⟩ is 6.56, against 6.00 for a pure quintet), which makes CCSD(T) and B2GP-PLYP-D3(BJ) less sure.", "ωB97M-V": 0.54, "PBE0-D3(BJ)": 0.4, "r²SCAN-D4": 0.52, "B2GP-PLYP-D3(BJ)": 0.05, "CCSD(T)": 0.28}, {"member": "MnMe2 (X = Me)", "note": "In the reference determinant of CCSD(T), MnMe2⁻ is a mixture of spins (⟨S²⟩ is 6.64, against 6.00 for a pure quintet), which makes CCSD(T) and B2GP-PLYP-D3(BJ) less sure.", "ωB97M-V": 0.61, "PBE0-D3(BJ)": 0.46, "r²SCAN-D4": 0.56, "B2GP-PLYP-D3(BJ)": 0.29, "CCSD(T)": 0.48}, {"member": "MnF2 (X = F)", "note": "In the reference determinant of CCSD(T), MnF2⁻ is a mixture of spins (⟨S²⟩ is 6.52, against 6.00 for a pure quintet), which makes CCSD(T) and B2GP-PLYP-D3(BJ) less sure.", "ωB97M-V": 1.24, "PBE0-D3(BJ)": 0.97, "r²SCAN-D4": 0.99, "B2GP-PLYP-D3(BJ)": 0.94, "CCSD(T)": 1.0}, {"member": "MnCl2 (X = Cl)", "note": "In the reference determinant of B2GP-PLYP-D3(BJ), MnCl2⁻ is a mixture of spins (⟨S²⟩ is 6.61, against 6.00 for a pure quintet), which makes B2GP-PLYP-D3(BJ) less sure.", "ωB97M-V": 1.62, "PBE0-D3(BJ)": 1.33, "r²SCAN-D4": 1.33, "B2GP-PLYP-D3(BJ)": 1.28, "CCSD(T)": 1.35}, {"member": "MnBr2 (X = Br)", "note": "In the reference determinant of B2GP-PLYP-D3(BJ), MnBr2⁻ is a mixture of spins (⟨S²⟩ is 6.62, against 6.00 for a pure quintet), which makes B2GP-PLYP-D3(BJ) less sure.", "ωB97M-V": 1.7, "PBE0-D3(BJ)": 1.4, "r²SCAN-D4": 1.4, "B2GP-PLYP-D3(BJ)": 1.36, "CCSD(T)": 1.44}, {"member": "MnI2 (X = I)", "note": "In the reference determinant of B2GP-PLYP-D3(BJ), MnI2⁻ is a mixture of spins (⟨S²⟩ is 6.56, against 6.00 for a pure quintet), which makes B2GP-PLYP-D3(BJ) less sure.", "ωB97M-V": 1.83, "PBE0-D3(BJ)": 1.51, "r²SCAN-D4": 1.49, "B2GP-PLYP-D3(BJ)": 1.45, "CCSD(T)": 1.52}, {"member": "Mn(OH)2 (X = OH, hydroxo)", "note": "In the reference determinant of CCSD(T), Mn(OH)2⁻ is a mixture of spins (⟨S²⟩ is 6.59, against 6.00 for a pure quintet), which makes CCSD(T) and B2GP-PLYP-D3(BJ) less sure.", "ωB97M-V": 0.86, "PBE0-D3(BJ)": 0.67, "r²SCAN-D4": 0.7, "B2GP-PLYP-D3(BJ)": 0.6, "CCSD(T)": 0.69}, {"member": "Mn(O2CH)2 (X = O2CH, formato)", "note": "The methods disagree on the spin of Mn(O2CH)2⁻: the quintet is lower in ωB97M-V, by up to 0.17 eV. The relaxed Mn(O2CH)2⁻ is taken as the septet in every method.", "ωB97M-V": 0.44, "PBE0-D3(BJ)": 0.57, "r²SCAN-D4": 0.65, "B2GP-PLYP-D3(BJ)": 0.52, "CCSD(T)": 0.57}, {"member": "Mn(OAc)2 (X = OAc, acetato)", "note": "The methods disagree on the spin of Mn(OAc)2⁻: the quintet is lower in ωB97M-V, by up to 0.11 eV. The relaxed Mn(OAc)2⁻ is taken as the septet in every method.", "ωB97M-V": 0.22, "PBE0-D3(BJ)": 0.33, "r²SCAN-D4": 0.4, "B2GP-PLYP-D3(BJ)": 0.3}, {"member": "Mn(iPr-amd)2 (X = iPr-amd, N,N'-diisopropylacetamidinato)", "note": "In ωB97M-V the anion lies above the neutral and a free electron, so it's at best metastable.", "ωB97M-V": -0.66, "PBE0-D3(BJ)": -0.56, "r²SCAN-D4": -0.47, "B2GP-PLYP-D3(BJ)": -0.62}], "agreement": {"margin": 0.05, "all methods": {"on_each_member's_sign": {"agree": 12, "disagree": 0, "too_close_to_tell": 1}, "on_each_pair's_order": {"agree": 52, "disagree": 19, "too_close_to_tell": 7}}, "PBE0-D3(BJ) against ωB97M-V": {"on_each_member's_sign": {"agree": 13, "disagree": 0}, "on_each_pair's_order": {"agree": 69, "disagree": 2, "too_close_to_tell": 7}, "mean_difference": -0.0946, "mean_absolute_difference_as_percent_of_the_mean_size": 20.4, "mean_absolute_difference_in_changes_between_members_as_percent_of_their_mean_size": 25.7}, "r²SCAN-D4 against ωB97M-V": {"on_each_member's_sign": {"agree": 13, "disagree": 0}, "on_each_pair's_order": {"agree": 60, "disagree": 12, "too_close_to_tell": 6}, "mean_difference": -0.0177, "mean_absolute_difference_as_percent_of_the_mean_size": 26.7, "mean_absolute_difference_in_changes_between_members_as_percent_of_their_mean_size": 38.6}, "B2GP-PLYP-D3(BJ) against ωB97M-V": {"on_each_member's_sign": {"agree": 12, "disagree": 0, "too_close_to_tell": 1}, "on_each_pair's_order": {"agree": 55, "disagree": 17, "too_close_to_tell": 6}, "mean_difference": -0.04, "mean_absolute_difference_as_percent_of_the_mean_size": 44.3, "mean_absolute_difference_in_changes_between_members_as_percent_of_their_mean_size": 62.7}, "CCSD(T) against ωB97M-V": {"on_each_member's_sign": {"agree": 10, "disagree": 0}, "on_each_pair's_order": {"agree": 36, "disagree": 7, "too_close_to_tell": 2}, "mean_difference": -0.1, "mean_absolute_difference_as_percent_of_the_mean_size": 24.9, "mean_absolute_difference_in_changes_between_members_as_percent_of_their_mean_size": 41.1}}}, {"quantity": "the peak of the total cross section for ionisation by electrons, in Å²", "methods_and_checks": ["The binary-encounter-Bethe (BEB) model, on PySCF's Hartree–Fock orbitals with its threshold moved to DFT's ionisation energy, or on G₀W₀'s levels from ωB97X-D3(BJ). Both have core potentials beyond Ne. On 1 measured peak cross section of a transition metal's compound, BEB on Hartree–Fock's levels is off by 0.30 Å² (2.0%), but that is too few to judge."], "members": [{"member": "MnCp2 (X = Cp)", "note": "The methods disagree on the spin of MnCp2: the sextet is lower in PBE0-D3(BJ) and B2GP-PLYP-D3(BJ), by up to 0.29 eV. The relaxed MnCp2 is taken as the doublet in every method.", "BEB on Hartree–Fock's levels": 24.7, "BEB on G₀W₀'s levels": 29.3}, {"member": "Mn(EtCp)2 (X = EtCp, ethylcyclopentadienyl)", "note": "The methods disagree on the spin of Mn(EtCp)2: the sextet is lower in PBE0-D3(BJ) and B2GP-PLYP-D3(BJ), by up to 0.19 eV. The relaxed Mn(EtCp)2 is taken as the doublet in every method.", "BEB on Hartree–Fock's levels": 35.5, "BEB on G₀W₀'s levels": 41.1}, {"member": "Mn(allyl)2 (X = allyl, allyl)", "note": "Hartree–Fock's electronic state is only partly like DFT's, so the sum on its levels is rougher than usual. The sextet of Mn(allyl)2 lies too close to its quartet to be sure of its spin. Its own record has more doubts.", "BEB on Hartree–Fock's levels": 18.0, "BEB on G₀W₀'s levels": 21.4}, {"member": "MnH2 (X = H)", "BEB on Hartree–Fock's levels": 4.67, "BEB on G₀W₀'s levels": 4.93}, {"member": "MnMe2 (X = Me)", "BEB on Hartree–Fock's levels": 9.81, "BEB on G₀W₀'s levels": 10.6}, {"member": "MnF2 (X = F)", "BEB on Hartree–Fock's levels": 5.0, "BEB on G₀W₀'s levels": 6.07}, {"member": "MnCl2 (X = Cl)", "BEB on Hartree–Fock's levels": 9.4, "BEB on G₀W₀'s levels": 10.2}, {"member": "MnBr2 (X = Br)", "BEB on Hartree–Fock's levels": 11.1, "BEB on G₀W₀'s levels": 11.9}, {"member": "MnI2 (X = I)", "BEB on Hartree–Fock's levels": 13.7, "BEB on G₀W₀'s levels": 14.4}, {"member": "Mn(OH)2 (X = OH, hydroxo)", "BEB on Hartree–Fock's levels": 6.87, "BEB on G₀W₀'s levels": 8.13}, {"member": "Mn(O2CH)2 (X = O2CH, formato)", "BEB on Hartree–Fock's levels": 11.4, "BEB on G₀W₀'s levels": 13.3}, {"member": "Mn(OAc)2 (X = OAc, acetato)", "BEB on Hartree–Fock's levels": 16.2, "BEB on G₀W₀'s levels": 18.9}, {"member": "Mn(iPr-amd)2 (X = iPr-amd, N,N'-diisopropylacetamidinato)", "BEB on Hartree–Fock's levels": 51.8, "BEB on G₀W₀'s levels": 60.1}], "agreement": {"BEB on G₀W₀'s levels against BEB on Hartree–Fock's levels": {"on_each_member's_sign": {"agree": 13, "disagree": 0}, "on_each_pair's_order": {"agree": 78, "disagree": 0}, "mean_difference": 2.48, "mean_absolute_difference_as_percent_of_the_mean_size": 14.8, "mean_absolute_difference_in_changes_between_members_as_percent_of_their_mean_size": 18.3}}}, {"quantity": "the mean static electronic polarisability, in Å³", "methods_and_checks": ["ωB97M-V without its VV10 term, in PySCF, with all electrons in x2c-TZVPPall and diffuse functions. The polarisability is the electronic part alone, from the dipole in small static fields. The check that follows covers only the members that are marked as within it. On 16 measured polarisabilities (of hydrides, halides, three metallocenes and OsO4), ωB97M-V is off by a mean of 0.31 Å³ (3.6%), which passes the limit of 6% that was set beforehand, as do its trends."], "members": [{"member": "MnCp2 (X = Cp)", "note": "The methods disagree on the spin of MnCp2: the sextet is lower in PBE0-D3(BJ) and B2GP-PLYP-D3(BJ), by up to 0.29 eV. The relaxed MnCp2 is taken as the doublet in every method.", "ωB97M-V": 18.4}, {"member": "Mn(EtCp)2 (X = EtCp, ethylcyclopentadienyl)", "note": "The methods disagree on the spin of Mn(EtCp)2: the sextet is lower in PBE0-D3(BJ) and B2GP-PLYP-D3(BJ), by up to 0.19 eV. The relaxed Mn(EtCp)2 is taken as the doublet in every method.", "ωB97M-V": 25.4}, {"member": "Mn(allyl)2 (X = allyl, allyl)", "note": "The sextet of Mn(allyl)2 lies too close to its quartet to be sure of its spin. In the reference determinant of B2GP-PLYP-D3(BJ), Mn(allyl)2 is a mixture of spins (⟨S²⟩ is 4.20, against 3.75 for a pure quartet), which makes B2GP-PLYP-D3(BJ) less sure.", "ωB97M-V": 15.7}, {"member": "MnH2 (X = H)", "ωB97M-V": 5.54}, {"member": "MnMe2 (X = Me)", "ωB97M-V": 8.85}, {"member": "MnF2 (X = F)", "ωB97M-V": 3.69}, {"member": "MnCl2 (X = Cl)", "ωB97M-V": 8.24}, {"member": "MnBr2 (X = Br)", "ωB97M-V": 10.7}, {"member": "MnI2 (X = I)", "ωB97M-V": 15.1}, {"member": "Mn(OH)2 (X = OH, hydroxo)", "ωB97M-V": 5.52}, {"member": "Mn(O2CH)2 (X = O2CH, formato)", "ωB97M-V": 8.44}, {"member": "Mn(OAc)2 (X = OAc, acetato)", "ωB97M-V": 12.3}, {"member": "Mn(iPr-amd)2 (X = iPr-amd, N,N'-diisopropylacetamidinato)", "ωB97M-V": 38.5}]}]}